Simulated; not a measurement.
{"series": "Quadrupole couplings: single H atoms in oxygen vacancies in amorphous In–Zn oxide (In:Zn = 1:1)", "what_changes": "the site", "about": "These values are gathered from the members' own records, and the series may have further members that aren't given here. A pair of members is compared in the methods that have both. The methods disagree on it if two put it in opposite orders, each by more than any stated margin, and it's otherwise too close to tell if one is within that margin. Signs are counted likewise. A percentage is null where the mean size is within the margin. Agreement between methods doesn't show that they're right.", "quantities": [{"quantity": "the size of ²H's C_Q at an H on metal at charge −1 (with two electrons trapped on metals), in MHz", "methods_and_checks": ["Plane-wave PAW DFT in VASP 6.6.1, with the potentials In_d, Ga_d_GW, Zn, O and H, at 450 eV, in a periodic amorphous cell of about 72 metal atoms, made self-consistent at the one k-point (¼, ¼, ¼). Each run begins with a rough one in PBEsol, which in a charged cell gives a BRMIX warning, as it starts from neutral atoms. Every run is a single point at a structure that r²SCAN relaxed in our DFT code, in a cell that a learned potential had quenched. A defect's structure is a minimum from a search about one site. It needn't be the lowest there, nor its charge the stable one. The cell has one defect for about 100 O, and a uniform background cancels any charge. Its O are matched to the perfect film's by the least movement, which also names any vacant site, and a distance from the defect is from the nearest of that site and its H. r²SCAN and LAK are meta-GGAs, and HSE06 is a screened hybrid. A quadrupole coupling, as NMR sees it, is C_Q = eQV_zz/h, where V_zz is the largest principal value in size of the electric field gradient at the nucleus, with the atoms at rest and no spin. η is that tensor's asymmetry, from 0 to 1, and near 1 the sign of C_Q means little. Q is 2.85783 for ²H, −25.58 for ¹⁷O, 772 for ¹¹⁵In, 107 for ⁷¹Ga and 122 for ⁶⁷Zn, in mb (Pyykkö, Mol. Phys. 116, 1328, 2018), the last good to 8%. The cores are frozen, so their polarisation is left out. The atoms described are any H, any hydroxyl's O, the nearest metal to any H on metal and, where electrons are trapped, the nearby metal or pair of metals whose spheres gain most s electrons in r²SCAN. Beside an H, those must also match the metals that hold the electrons in our DFT code. If that leaves no O or no metal, the most changed one is added, which is that within 4 Å whose 1s level the defect moves most, up or down. In, Ga and Zn count as bonded to O within 2.65, 2.35 and 2.5 Å, and to H within 2.45, 2.2 and 2.25, and H to O within 1.3. Against PySCF's r²SCAN with all electrons in 11 small molecules, the gradients at In, Ga and Zn were on average 10 to 12% too small with the usual potentials, and 2 to 4% with semicore ones, which free the next s and p shells. With either they were about 4% too small at O, and 3% too large at H. In four cells of amorphous InGaZnO₄, semicore potentials raised In's by 10%, Ga's by 9% and Zn's by 4%. No value here is corrected for that. In five defects' cells with the usual potentials, a cutoff of 600 eV or four k-points moved an element's in r²SCAN by under 1% on average. No larger cell was tried, and no second code has repeated a film. Against seven measured couplings of Zn, Ga and O in crystalline oxides and hydroxides, r²SCAN's median miss was 20%, which misses our bar of 15%, LAK's 20% and HSE06's 18%. r²SCAN's were 20 to 26% too small at three Ga, 43% at the one Zn, and up to 17% too large at three O. With semicore potentials, which we tried afterwards, its median miss was 18%. We found none at In or H, or in a film."], "members": [{"note": "Its form is shallow in r²SCAN, and may ionise in a larger cell. Its form is of a sort that in HSE06 is almost never as stable as charge +1, except in Ga-rich films with no In. Its form relaxes to another structure in HSE06.", "LAK": 0.076, "HSE06": 0.075}, {"note": "Its form is shallow in r²SCAN, and may ionise in a larger cell. Its form lies over another that a wider search found at its site. Its form is of a sort that in HSE06 is almost never as stable as charge +1, except in Ga-rich films with no In.", "r²SCAN": 0.068, "LAK": 0.07, "HSE06": 0.072}, {"note": "Its form is shallow in r²SCAN, and may ionise in a larger cell. Its form lies over another that a wider search found at its site. Its form is of a sort that in HSE06 is almost never as stable as charge +1, except in Ga-rich films with no In. Its form relaxes to another structure in HSE06.", "r²SCAN": 0.053, "LAK": 0.055, "HSE06": 0.055}, {"note": "Its form is shallow in r²SCAN, and may ionise in a larger cell. Its form is of a sort that in HSE06 is almost never as stable as charge +1, except in Ga-rich films with no In.", "r²SCAN": 0.044, "LAK": 0.045, "HSE06": 0.046}, {"note": "Its form is shallow in r²SCAN, and may ionise in a larger cell. Its form lies over another that a wider search found at its site. Its form is of a sort that in HSE06 is almost never as stable as charge +1, except in Ga-rich films with no In.", "r²SCAN": 0.039, "LAK": 0.041, "HSE06": 0.041}, {"note": "Its form is shallow in r²SCAN, and may ionise in a larger cell. Its form is of a sort that in HSE06 is almost never as stable as charge +1, except in Ga-rich films with no In.", "r²SCAN": 0.07, "HSE06": 0.072}, {"note": "Its form is shallow in r²SCAN, and may ionise in a larger cell. Its form is of a sort that in HSE06 is almost never as stable as charge +1, except in Ga-rich films with no In.", "r²SCAN": 0.069, "LAK": 0.072, "HSE06": 0.069}, {"note": "Its form is shallow in r²SCAN, and may ionise in a larger cell. Its form is of a sort that in HSE06 is almost never as stable as charge +1, except in Ga-rich films with no In.", "r²SCAN": 0.046, "HSE06": 0.048}, {"note": "Its form is shallow in r²SCAN, and may ionise in a larger cell. Its form is of a sort that in HSE06 is almost never as stable as charge +1, except in Ga-rich films with no In.", "r²SCAN": 0.057, "LAK": 0.059, "HSE06": 0.057}, {"note": "Its form is shallow in r²SCAN, and may ionise in a larger cell. Its form lies over another that a wider search found at its site. Its form is of a sort that in HSE06 is almost never as stable as charge +1, except in Ga-rich films with no In.", "r²SCAN": 0.048, "LAK": 0.05, "HSE06": 0.05}, {"note": "Its form is shallow in r²SCAN, and may ionise in a larger cell. Its form is of a sort that in HSE06 is almost never as stable as charge +1, except in Ga-rich films with no In.", "r²SCAN": 0.033, "LAK": 0.034, "HSE06": 0.034}, {"note": "Its form is of a sort that in HSE06 is almost never as stable as charge +1, except in Ga-rich films with no In.", "r²SCAN": 0.07, "LAK": 0.072}, {"note": "Its form is shallow in r²SCAN, and may ionise in a larger cell. Its form is of a sort that in HSE06 is almost never as stable as charge +1, except in Ga-rich films with no In.", "r²SCAN": 0.05, "LAK": 0.052, "HSE06": 0.052}, {"note": "Its form is shallow in r²SCAN, and may ionise in a larger cell. Its form lies over another that a wider search found at its site. Its form is of a sort that in HSE06 is almost never as stable as charge +1, except in Ga-rich films with no In.", "r²SCAN": 0.045}, {"note": "Its form is shallow in r²SCAN, and may ionise in a larger cell. Its form lies over another that a wider search found at its site. Its form is of a sort that in HSE06 is almost never as stable as charge +1, except in Ga-rich films with no In.", "r²SCAN": 0.041, "LAK": 0.043, "HSE06": 0.043}, {"note": "Its form is shallow in r²SCAN, and may ionise in a larger cell. Its form lies over another that a wider search found at its site. Its form is of a sort that in HSE06 is almost never as stable as charge +1, except in Ga-rich films with no In.", "r²SCAN": 0.062, "LAK": 0.064, "HSE06": 0.064}, {"note": "Its form is shallow in r²SCAN, and may ionise in a larger cell. Its form lies over another that a wider search found at its site. Its form is of a sort that in HSE06 is almost never as stable as charge +1, except in Ga-rich films with no In.", "LAK": 0.074, "HSE06": 0.072}, {"note": "Its form is shallow in r²SCAN, and may ionise in a larger cell. Its form is of a sort that in HSE06 is almost never as stable as charge +1, except in Ga-rich films with no In.", "LAK": 0.074}]}, {"quantity": "the size of ²H's C_Q at an H on metal at charge +1, in MHz", "methods_and_checks": ["Plane-wave PAW DFT in VASP 6.6.1, with the potentials In_d, Ga_d_GW, Zn, O and H, at 450 eV, in a periodic amorphous cell of about 72 metal atoms, made self-consistent at the one k-point (¼, ¼, ¼). Each run begins with a rough one in PBEsol, which in a charged cell gives a BRMIX warning, as it starts from neutral atoms. Every run is a single point at a structure that r²SCAN relaxed in our DFT code, in a cell that a learned potential had quenched. A defect's structure is a minimum from a search about one site. It needn't be the lowest there, nor its charge the stable one. The cell has one defect for about 100 O, and a uniform background cancels any charge. Its O are matched to the perfect film's by the least movement, which also names any vacant site, and a distance from the defect is from the nearest of that site and its H. r²SCAN and LAK are meta-GGAs, and HSE06 is a screened hybrid. A quadrupole coupling, as NMR sees it, is C_Q = eQV_zz/h, where V_zz is the largest principal value in size of the electric field gradient at the nucleus, with the atoms at rest and no spin. η is that tensor's asymmetry, from 0 to 1, and near 1 the sign of C_Q means little. Q is 2.85783 for ²H, −25.58 for ¹⁷O, 772 for ¹¹⁵In, 107 for ⁷¹Ga and 122 for ⁶⁷Zn, in mb (Pyykkö, Mol. Phys. 116, 1328, 2018), the last good to 8%. The cores are frozen, so their polarisation is left out. The atoms described are any H, any hydroxyl's O, the nearest metal to any H on metal and, where electrons are trapped, the nearby metal or pair of metals whose spheres gain most s electrons in r²SCAN. Beside an H, those must also match the metals that hold the electrons in our DFT code. If that leaves no O or no metal, the most changed one is added, which is that within 4 Å whose 1s level the defect moves most, up or down. In, Ga and Zn count as bonded to O within 2.65, 2.35 and 2.5 Å, and to H within 2.45, 2.2 and 2.25, and H to O within 1.3. Against PySCF's r²SCAN with all electrons in 11 small molecules, the gradients at In, Ga and Zn were on average 10 to 12% too small with the usual potentials, and 2 to 4% with semicore ones, which free the next s and p shells. With either they were about 4% too small at O, and 3% too large at H. In four cells of amorphous InGaZnO₄, semicore potentials raised In's by 10%, Ga's by 9% and Zn's by 4%. No value here is corrected for that. In five defects' cells with the usual potentials, a cutoff of 600 eV or four k-points moved an element's in r²SCAN by under 1% on average. No larger cell was tried, and no second code has repeated a film. Against seven measured couplings of Zn, Ga and O in crystalline oxides and hydroxides, r²SCAN's median miss was 20%, which misses our bar of 15%, LAK's 20% and HSE06's 18%. r²SCAN's were 20 to 26% too small at three Ga, 43% at the one Zn, and up to 17% too large at three O. With semicore potentials, which we tried afterwards, its median miss was 18%. We found none at In or H, or in a film."], "members": [{"r²SCAN": 0.058, "LAK": 0.06, "HSE06": 0.059}, {"r²SCAN": 0.048, "LAK": 0.05, "HSE06": 0.05}, {"r²SCAN": 0.058, "LAK": 0.061, "HSE06": 0.059}, {"r²SCAN": 0.038, "LAK": 0.039, "HSE06": 0.039}, {"r²SCAN": 0.044, "LAK": 0.045, "HSE06": 0.046}, {"r²SCAN": 0.035, "LAK": 0.036, "HSE06": 0.037}, {"r²SCAN": 0.025, "LAK": 0.026, "HSE06": 0.027}, {"r²SCAN": 0.033, "LAK": 0.034, "HSE06": 0.035}, {"r²SCAN": 0.054, "LAK": 0.055, "HSE06": 0.056}, {"note": "Its form leaves a lasting rearrangement of the film.", "r²SCAN": 0.035, "LAK": 0.036, "HSE06": 0.036}, {"note": "Its form lies over another that a wider search found at its site."}, {"note": "Its form leaves a lasting rearrangement of the film."}, {"note": "Its form relaxes to another structure in HSE06.", "r²SCAN": 0.062, "LAK": 0.064, "HSE06": 0.063}, {"r²SCAN": 0.063, "LAK": 0.065, "HSE06": 0.065}, {"r²SCAN": 0.045, "LAK": 0.046}, {"note": "Its form leaves a lasting rearrangement of the film.", "r²SCAN": 0.038, "LAK": 0.039, "HSE06": 0.04}, {"r²SCAN": 0.04, "LAK": 0.041, "HSE06": 0.042}, {"note": "Its form leaves a lasting rearrangement of the film.", "r²SCAN": 0.059, "LAK": 0.062, "HSE06": 0.061}, {"r²SCAN": 0.044, "LAK": 0.045, "HSE06": 0.045}, {"r²SCAN": 0.057, "LAK": 0.058, "HSE06": 0.059}, {"note": "Its form leaves a lasting rearrangement of the film.", "r²SCAN": 0.03, "LAK": 0.031, "HSE06": 0.032}]}, {"quantity": "the size of ¹¹⁵In's C_Q at the nearest metal to an H on metal at charge −1 (with two electrons trapped on metals), in MHz", "methods_and_checks": ["Plane-wave PAW DFT in VASP 6.6.1, with the potentials In_d, Ga_d_GW, Zn, O and H, at 450 eV, in a periodic amorphous cell of about 72 metal atoms, made self-consistent at the one k-point (¼, ¼, ¼). Each run begins with a rough one in PBEsol, which in a charged cell gives a BRMIX warning, as it starts from neutral atoms. Every run is a single point at a structure that r²SCAN relaxed in our DFT code, in a cell that a learned potential had quenched. A defect's structure is a minimum from a search about one site. It needn't be the lowest there, nor its charge the stable one. The cell has one defect for about 100 O, and a uniform background cancels any charge. Its O are matched to the perfect film's by the least movement, which also names any vacant site, and a distance from the defect is from the nearest of that site and its H. r²SCAN and LAK are meta-GGAs, and HSE06 is a screened hybrid. A quadrupole coupling, as NMR sees it, is C_Q = eQV_zz/h, where V_zz is the largest principal value in size of the electric field gradient at the nucleus, with the atoms at rest and no spin. η is that tensor's asymmetry, from 0 to 1, and near 1 the sign of C_Q means little. Q is 2.85783 for ²H, −25.58 for ¹⁷O, 772 for ¹¹⁵In, 107 for ⁷¹Ga and 122 for ⁶⁷Zn, in mb (Pyykkö, Mol. Phys. 116, 1328, 2018), the last good to 8%. The cores are frozen, so their polarisation is left out. The atoms described are any H, any hydroxyl's O, the nearest metal to any H on metal and, where electrons are trapped, the nearby metal or pair of metals whose spheres gain most s electrons in r²SCAN. Beside an H, those must also match the metals that hold the electrons in our DFT code. If that leaves no O or no metal, the most changed one is added, which is that within 4 Å whose 1s level the defect moves most, up or down. In, Ga and Zn count as bonded to O within 2.65, 2.35 and 2.5 Å, and to H within 2.45, 2.2 and 2.25, and H to O within 1.3. Against PySCF's r²SCAN with all electrons in 11 small molecules, the gradients at In, Ga and Zn were on average 10 to 12% too small with the usual potentials, and 2 to 4% with semicore ones, which free the next s and p shells. With either they were about 4% too small at O, and 3% too large at H. In four cells of amorphous InGaZnO₄, semicore potentials raised In's by 10%, Ga's by 9% and Zn's by 4%. No value here is corrected for that. In five defects' cells with the usual potentials, a cutoff of 600 eV or four k-points moved an element's in r²SCAN by under 1% on average. No larger cell was tried, and no second code has repeated a film. Against seven measured couplings of Zn, Ga and O in crystalline oxides and hydroxides, r²SCAN's median miss was 20%, which misses our bar of 15%, LAK's 20% and HSE06's 18%. r²SCAN's were 20 to 26% too small at three Ga, 43% at the one Zn, and up to 17% too large at three O. With semicore potentials, which we tried afterwards, its median miss was 18%. We found none at In or H, or in a film."], "members": [{"member": "cell 1, site 74, In 10 (4 O and 1 H)", "note": "Its form is shallow in r²SCAN, and may ionise in a larger cell. Its form is of a sort that in HSE06 is almost never as stable as charge +1, except in Ga-rich films with no In. Its form relaxes to another structure in HSE06.", "r²SCAN": 247.0, "LAK": 242.0, "HSE06": 258.0}, {"member": "cell 4, site 109, In 20 (4 O and 1 H)", "note": "Its form is shallow in r²SCAN, and may ionise in a larger cell. Its form is of a sort that in HSE06 is almost never as stable as charge +1, except in Ga-rich films with no In.", "r²SCAN": 495.0, "LAK": 490.0, "HSE06": 518.0}, {"member": "cell 6, site 132, In 31 (5 O and 1 H)", "note": "Its form is shallow in r²SCAN, and may ionise in a larger cell. Its form lies over another that a wider search found at its site. Its form is of a sort that in HSE06 is almost never as stable as charge +1, except in Ga-rich films with no In.", "r²SCAN": 164.0, "LAK": 164.0, "HSE06": 168.0}, {"member": "cell 6, site 82, In 1 (5 O and 1 H)", "note": "Its form is shallow in r²SCAN, and may ionise in a larger cell. Its form is of a sort that in HSE06 is almost never as stable as charge +1, except in Ga-rich films with no In.", "r²SCAN": 133.0, "LAK": 132.0, "HSE06": 136.0}, {"member": "cell 7, site 131, In 28 (5 O and 1 H)", "note": "Its form is shallow in r²SCAN, and may ionise in a larger cell. Its form lies over another that a wider search found at its site. Its form is of a sort that in HSE06 is almost never as stable as charge +1, except in Ga-rich films with no In.", "r²SCAN": 225.0, "LAK": 225.0, "HSE06": 232.0}], "agreement": {"margin": 2.0, "all methods": {"on_each_member's_sign": {"agree": 5, "disagree": 0}, "on_each_pair's_order": {"agree": 10, "disagree": 0}}, "LAK against r²SCAN": {"on_each_member's_sign": {"agree": 5, "disagree": 0}, "on_each_pair's_order": {"agree": 10, "disagree": 0}, "mean_difference": -2.2, "mean_absolute_difference_as_percent_of_the_mean_size": 0.9, "mean_absolute_difference_in_changes_between_members_as_percent_of_their_mean_size": 1.9}, "HSE06 against r²SCAN": {"on_each_member's_sign": {"agree": 5, "disagree": 0}, "on_each_pair's_order": {"agree": 10, "disagree": 0}, "mean_difference": 9.6, "mean_absolute_difference_as_percent_of_the_mean_size": 3.8, "mean_absolute_difference_in_changes_between_members_as_percent_of_their_mean_size": 5.8}}}, {"quantity": "the size of ¹¹⁵In's C_Q at the nearest metal to an H on metal at charge +1, in MHz", "methods_and_checks": ["Plane-wave PAW DFT in VASP 6.6.1, with the potentials In_d, Ga_d_GW, Zn, O and H, at 450 eV, in a periodic amorphous cell of about 72 metal atoms, made self-consistent at the one k-point (¼, ¼, ¼). Each run begins with a rough one in PBEsol, which in a charged cell gives a BRMIX warning, as it starts from neutral atoms. Every run is a single point at a structure that r²SCAN relaxed in our DFT code, in a cell that a learned potential had quenched. A defect's structure is a minimum from a search about one site. It needn't be the lowest there, nor its charge the stable one. The cell has one defect for about 100 O, and a uniform background cancels any charge. Its O are matched to the perfect film's by the least movement, which also names any vacant site, and a distance from the defect is from the nearest of that site and its H. r²SCAN and LAK are meta-GGAs, and HSE06 is a screened hybrid. A quadrupole coupling, as NMR sees it, is C_Q = eQV_zz/h, where V_zz is the largest principal value in size of the electric field gradient at the nucleus, with the atoms at rest and no spin. η is that tensor's asymmetry, from 0 to 1, and near 1 the sign of C_Q means little. Q is 2.85783 for ²H, −25.58 for ¹⁷O, 772 for ¹¹⁵In, 107 for ⁷¹Ga and 122 for ⁶⁷Zn, in mb (Pyykkö, Mol. Phys. 116, 1328, 2018), the last good to 8%. The cores are frozen, so their polarisation is left out. The atoms described are any H, any hydroxyl's O, the nearest metal to any H on metal and, where electrons are trapped, the nearby metal or pair of metals whose spheres gain most s electrons in r²SCAN. Beside an H, those must also match the metals that hold the electrons in our DFT code. If that leaves no O or no metal, the most changed one is added, which is that within 4 Å whose 1s level the defect moves most, up or down. In, Ga and Zn count as bonded to O within 2.65, 2.35 and 2.5 Å, and to H within 2.45, 2.2 and 2.25, and H to O within 1.3. Against PySCF's r²SCAN with all electrons in 11 small molecules, the gradients at In, Ga and Zn were on average 10 to 12% too small with the usual potentials, and 2 to 4% with semicore ones, which free the next s and p shells. With either they were about 4% too small at O, and 3% too large at H. In four cells of amorphous InGaZnO₄, semicore potentials raised In's by 10%, Ga's by 9% and Zn's by 4%. No value here is corrected for that. In five defects' cells with the usual potentials, a cutoff of 600 eV or four k-points moved an element's in r²SCAN by under 1% on average. No larger cell was tried, and no second code has repeated a film. Against seven measured couplings of Zn, Ga and O in crystalline oxides and hydroxides, r²SCAN's median miss was 20%, which misses our bar of 15%, LAK's 20% and HSE06's 18%. r²SCAN's were 20 to 26% too small at three Ga, 43% at the one Zn, and up to 17% too large at three O. With semicore potentials, which we tried afterwards, its median miss was 18%. We found none at In or H, or in a film."], "members": [{"member": "cell 1, site 74, In 10 (4 O and 1 H)", "r²SCAN": 193.0, "LAK": 190.0, "HSE06": 198.0}, {"member": "cell 1, site 87, In 25 (4 O and 1 H)", "r²SCAN": 160.0, "LAK": 159.0, "HSE06": 167.0}, {"member": "cell 1, site 97, In 21 (4 O and 1 H)", "r²SCAN": 259.0, "LAK": 256.0, "HSE06": 269.0}, {"member": "cell 2, site 135, In 6 (4 O and 1 H)", "r²SCAN": 239.0, "LAK": 236.0, "HSE06": 254.0}, {"member": "cell 4, site 109, In 20 (5 O and 1 H)", "note": "Its form leaves a lasting rearrangement of the film.", "r²SCAN": 249.0, "LAK": 248.0, "HSE06": 259.0}, {"note": "Its form lies over another that a wider search found at its site."}, {"member": "cell 6, site 82, In 1 (5 O and 1 H)", "note": "Its form leaves a lasting rearrangement of the film.", "r²SCAN": 148.0, "LAK": 146.0, "HSE06": 156.0}]}, {"quantity": "the size of ¹¹⁵In's C_Q at a metal with a share of the trapped electrons at charge −1 (with two electrons trapped on metals), in MHz", "methods_and_checks": ["Plane-wave PAW DFT in VASP 6.6.1, with the potentials In_d, Ga_d_GW, Zn, O and H, at 450 eV, in a periodic amorphous cell of about 72 metal atoms, made self-consistent at the one k-point (¼, ¼, ¼). Each run begins with a rough one in PBEsol, which in a charged cell gives a BRMIX warning, as it starts from neutral atoms. Every run is a single point at a structure that r²SCAN relaxed in our DFT code, in a cell that a learned potential had quenched. A defect's structure is a minimum from a search about one site. It needn't be the lowest there, nor its charge the stable one. The cell has one defect for about 100 O, and a uniform background cancels any charge. Its O are matched to the perfect film's by the least movement, which also names any vacant site, and a distance from the defect is from the nearest of that site and its H. r²SCAN and LAK are meta-GGAs, and HSE06 is a screened hybrid. A quadrupole coupling, as NMR sees it, is C_Q = eQV_zz/h, where V_zz is the largest principal value in size of the electric field gradient at the nucleus, with the atoms at rest and no spin. η is that tensor's asymmetry, from 0 to 1, and near 1 the sign of C_Q means little. Q is 2.85783 for ²H, −25.58 for ¹⁷O, 772 for ¹¹⁵In, 107 for ⁷¹Ga and 122 for ⁶⁷Zn, in mb (Pyykkö, Mol. Phys. 116, 1328, 2018), the last good to 8%. The cores are frozen, so their polarisation is left out. The atoms described are any H, any hydroxyl's O, the nearest metal to any H on metal and, where electrons are trapped, the nearby metal or pair of metals whose spheres gain most s electrons in r²SCAN. Beside an H, those must also match the metals that hold the electrons in our DFT code. If that leaves no O or no metal, the most changed one is added, which is that within 4 Å whose 1s level the defect moves most, up or down. In, Ga and Zn count as bonded to O within 2.65, 2.35 and 2.5 Å, and to H within 2.45, 2.2 and 2.25, and H to O within 1.3. Against PySCF's r²SCAN with all electrons in 11 small molecules, the gradients at In, Ga and Zn were on average 10 to 12% too small with the usual potentials, and 2 to 4% with semicore ones, which free the next s and p shells. With either they were about 4% too small at O, and 3% too large at H. In four cells of amorphous InGaZnO₄, semicore potentials raised In's by 10%, Ga's by 9% and Zn's by 4%. No value here is corrected for that. In five defects' cells with the usual potentials, a cutoff of 600 eV or four k-points moved an element's in r²SCAN by under 1% on average. No larger cell was tried, and no second code has repeated a film. Against seven measured couplings of Zn, Ga and O in crystalline oxides and hydroxides, r²SCAN's median miss was 20%, which misses our bar of 15%, LAK's 20% and HSE06's 18%. r²SCAN's were 20 to 26% too small at three Ga, 43% at the one Zn, and up to 17% too large at three O. With semicore potentials, which we tried afterwards, its median miss was 18%. We found none at In or H, or in a film."], "members": [{"member": "cell 1, site 74, In 29 (3 O)", "note": "Its form is shallow in r²SCAN, and may ionise in a larger cell. Its form is of a sort that in HSE06 is almost never as stable as charge +1, except in Ga-rich films with no In. Its form relaxes to another structure in HSE06.", "r²SCAN": 344.0, "LAK": 344.0, "HSE06": 361.0}, {"member": "cell 1, site 87, In 25 (4 O)", "note": "Its form is shallow in r²SCAN, and may ionise in a larger cell. Its form lies over another that a wider search found at its site. Its form is of a sort that in HSE06 is almost never as stable as charge +1, except in Ga-rich films with no In.", "r²SCAN": 225.0, "LAK": 245.0, "HSE06": 242.0}, {"member": "cell 1, site 97, In 21 (4 O)", "note": "Its form is shallow in r²SCAN, and may ionise in a larger cell. Its form lies over another that a wider search found at its site. Its form is of a sort that in HSE06 is almost never as stable as charge +1, except in Ga-rich films with no In. Its form relaxes to another structure in HSE06.", "r²SCAN": 252.0, "LAK": 271.0, "HSE06": 270.0}, {"member": "cell 1, site 97, In 34 (5 O)", "note": "Its form is shallow in r²SCAN, and may ionise in a larger cell. Its form lies over another that a wider search found at its site. Its form is of a sort that in HSE06 is almost never as stable as charge +1, except in Ga-rich films with no In. Its form relaxes to another structure in HSE06.", "r²SCAN": 239.0, "LAK": 230.0, "HSE06": 250.0}, {"member": "cell 2, site 93, In 11 (3 O and 1 H)", "note": "Its form is shallow in r²SCAN, and may ionise in a larger cell. Its form is of a sort that in HSE06 is almost never as stable as charge +1, except in Ga-rich films with no In.", "r²SCAN": 520.0, "LAK": 533.0, "HSE06": 552.0}, {"member": "cell 2, site 93, In 15 (5 O)", "note": "Its form is shallow in r²SCAN, and may ionise in a larger cell. Its form is of a sort that in HSE06 is almost never as stable as charge +1, except in Ga-rich films with no In.", "r²SCAN": 186.0, "LAK": 193.0, "HSE06": 196.0}, {"member": "cell 3, site 139, In 2 (4 O)", "note": "Its form is shallow in r²SCAN, and may ionise in a larger cell. Its form lies over another that a wider search found at its site. Its form is of a sort that in HSE06 is almost never as stable as charge +1, except in Ga-rich films with no In.", "r²SCAN": 147.0, "LAK": 168.0, "HSE06": 172.0}, {"member": "cell 3, site 90, In 34 (4 O and 1 H)", "note": "Its form is shallow in r²SCAN, and may ionise in a larger cell. Its form is of a sort that in HSE06 is almost never as stable as charge +1, except in Ga-rich films with no In.", "r²SCAN": 201.0, "LAK": 208.0, "HSE06": 212.0}, {"member": "cell 4, site 109, In 2 (4 O)", "note": "Its form is shallow in r²SCAN, and may ionise in a larger cell. Its form is of a sort that in HSE06 is almost never as stable as charge +1, except in Ga-rich films with no In.", "r²SCAN": 62.0, "LAK": 56.0, "HSE06": 63.0}, {"member": "cell 4, site 109, In 32 (3 O and 1 H)", "note": "Its form is shallow in r²SCAN, and may ionise in a larger cell. Its form is of a sort that in HSE06 is almost never as stable as charge +1, except in Ga-rich films with no In.", "r²SCAN": 354.0, "LAK": 370.0, "HSE06": 378.0}, {"member": "cell 5, site 105, In 20 (4 O)", "note": "Its form is shallow in r²SCAN, and may ionise in a larger cell. Its form is of a sort that in HSE06 is almost never as stable as charge +1, except in Ga-rich films with no In.", "r²SCAN": 447.0, "LAK": 457.0, "HSE06": 475.0}, {"member": "cell 5, site 127, In 2 (5 O)", "note": "Its form is shallow in r²SCAN, and may ionise in a larger cell. Its form is of a sort that in HSE06 is almost never as stable as charge +1, except in Ga-rich films with no In.", "r²SCAN": 211.0, "LAK": 219.0, "HSE06": 229.0}, {"member": "cell 6, site 132, from a later search, In 31 (4 O)", "note": "Its form is shallow in r²SCAN, and may ionise in a larger cell. Its form is of a sort that in HSE06 is almost never as stable as charge +1, except in Ga-rich films with no In.", "r²SCAN": 158.0, "LAK": 175.0, "HSE06": 178.0}, {"member": "cell 6, site 148, In 0 (4 O)", "note": "Its form is of a sort that in HSE06 is almost never as stable as charge +1, except in Ga-rich films with no In.", "r²SCAN": 319.0, "LAK": 329.0, "HSE06": 340.0}, {"member": "cell 6, site 82, In 28 (4 O)", "note": "Its form is shallow in r²SCAN, and may ionise in a larger cell. Its form is of a sort that in HSE06 is almost never as stable as charge +1, except in Ga-rich films with no In.", "r²SCAN": 304.0, "LAK": 322.0, "HSE06": 330.0}, {"member": "cell 7, site 131, In 34 (5 O)", "note": "Its form is shallow in r²SCAN, and may ionise in a larger cell. Its form lies over another that a wider search found at its site. Its form is of a sort that in HSE06 is almost never as stable as charge +1, except in Ga-rich films with no In.", "r²SCAN": 59.0, "LAK": 60.0, "HSE06": 60.0}, {"member": "cell 7, site 131, from a later search, In 5 (4 O)", "note": "Its form is shallow in r²SCAN, and may ionise in a larger cell. Its form lies over another that a wider search found at its site. Its form is of a sort that in HSE06 is almost never as stable as charge +1, except in Ga-rich films with no In.", "r²SCAN": 403.0, "LAK": 416.0, "HSE06": 427.0}, {"member": "cell 7, site 147, In 21 (3 O)", "note": "Its form is shallow in r²SCAN, and may ionise in a larger cell. Its form lies over another that a wider search found at its site. Its form is of a sort that in HSE06 is almost never as stable as charge +1, except in Ga-rich films with no In.", "r²SCAN": 268.0, "LAK": 273.0, "HSE06": 292.0}, {"member": "cell 7, site 151, In 15 (4 O)", "note": "Its form is shallow in r²SCAN, and may ionise in a larger cell. Its form lies over another that a wider search found at its site. Its form is of a sort that in HSE06 is almost never as stable as charge +1, except in Ga-rich films with no In.", "r²SCAN": 228.0, "LAK": 242.0, "HSE06": 252.0}, {"member": "cell 7, site 151, from a later search, In 23 (4 O and 1 H)", "note": "Its form is shallow in r²SCAN, and may ionise in a larger cell. Its form is of a sort that in HSE06 is almost never as stable as charge +1, except in Ga-rich films with no In.", "r²SCAN": 326.0, "LAK": 340.0, "HSE06": 352.0}], "agreement": {"margin": 2.0, "all methods": {"on_each_member's_sign": {"agree": 20, "disagree": 0}, "on_each_pair's_order": {"agree": 185, "disagree": 4, "too_close_to_tell": 1}}, "LAK against r²SCAN": {"on_each_member's_sign": {"agree": 20, "disagree": 0}, "on_each_pair's_order": {"agree": 185, "disagree": 4, "too_close_to_tell": 1}, "mean_difference": 9.9, "mean_absolute_difference_as_percent_of_the_mean_size": 4.3, "mean_absolute_difference_in_changes_between_members_as_percent_of_their_mean_size": 7.1}, "HSE06 against r²SCAN": {"on_each_member's_sign": {"agree": 20, "disagree": 0}, "on_each_pair's_order": {"agree": 189, "disagree": 0, "too_close_to_tell": 1}, "mean_difference": 18.9, "mean_absolute_difference_as_percent_of_the_mean_size": 7.2, "mean_absolute_difference_in_changes_between_members_as_percent_of_their_mean_size": 7.0}}}, {"quantity": "the size of ¹⁷O's C_Q at the most changed O within 4 Å at charge −1 (with two electrons trapped on metals), in MHz", "methods_and_checks": ["Plane-wave PAW DFT in VASP 6.6.1, with the potentials In_d, Ga_d_GW, Zn, O and H, at 450 eV, in a periodic amorphous cell of about 72 metal atoms, made self-consistent at the one k-point (¼, ¼, ¼). Each run begins with a rough one in PBEsol, which in a charged cell gives a BRMIX warning, as it starts from neutral atoms. Every run is a single point at a structure that r²SCAN relaxed in our DFT code, in a cell that a learned potential had quenched. A defect's structure is a minimum from a search about one site. It needn't be the lowest there, nor its charge the stable one. The cell has one defect for about 100 O, and a uniform background cancels any charge. Its O are matched to the perfect film's by the least movement, which also names any vacant site, and a distance from the defect is from the nearest of that site and its H. r²SCAN and LAK are meta-GGAs, and HSE06 is a screened hybrid. A quadrupole coupling, as NMR sees it, is C_Q = eQV_zz/h, where V_zz is the largest principal value in size of the electric field gradient at the nucleus, with the atoms at rest and no spin. η is that tensor's asymmetry, from 0 to 1, and near 1 the sign of C_Q means little. Q is 2.85783 for ²H, −25.58 for ¹⁷O, 772 for ¹¹⁵In, 107 for ⁷¹Ga and 122 for ⁶⁷Zn, in mb (Pyykkö, Mol. Phys. 116, 1328, 2018), the last good to 8%. The cores are frozen, so their polarisation is left out. The atoms described are any H, any hydroxyl's O, the nearest metal to any H on metal and, where electrons are trapped, the nearby metal or pair of metals whose spheres gain most s electrons in r²SCAN. Beside an H, those must also match the metals that hold the electrons in our DFT code. If that leaves no O or no metal, the most changed one is added, which is that within 4 Å whose 1s level the defect moves most, up or down. In, Ga and Zn count as bonded to O within 2.65, 2.35 and 2.5 Å, and to H within 2.45, 2.2 and 2.25, and H to O within 1.3. Against PySCF's r²SCAN with all electrons in 11 small molecules, the gradients at In, Ga and Zn were on average 10 to 12% too small with the usual potentials, and 2 to 4% with semicore ones, which free the next s and p shells. With either they were about 4% too small at O, and 3% too large at H. In four cells of amorphous InGaZnO₄, semicore potentials raised In's by 10%, Ga's by 9% and Zn's by 4%. No value here is corrected for that. In five defects' cells with the usual potentials, a cutoff of 600 eV or four k-points moved an element's in r²SCAN by under 1% on average. No larger cell was tried, and no second code has repeated a film. Against seven measured couplings of Zn, Ga and O in crystalline oxides and hydroxides, r²SCAN's median miss was 20%, which misses our bar of 15%, LAK's 20% and HSE06's 18%. r²SCAN's were 20 to 26% too small at three Ga, 43% at the one Zn, and up to 17% too large at three O. With semicore potentials, which we tried afterwards, its median miss was 18%. We found none at In or H, or in a film."], "members": [{"member": "cell 1, site 74, O 91 (In2Zn2)", "note": "Its form is shallow in r²SCAN, and may ionise in a larger cell. Its form is of a sort that in HSE06 is almost never as stable as charge +1, except in Ga-rich films with no In. Its form relaxes to another structure in HSE06.", "r²SCAN": 3.34, "LAK": 3.16, "HSE06": 3.49}, {"member": "cell 1, site 87, O 149 (In2Zn)", "note": "Its form is shallow in r²SCAN, and may ionise in a larger cell. Its form lies over another that a wider search found at its site. Its form is of a sort that in HSE06 is almost never as stable as charge +1, except in Ga-rich films with no In.", "r²SCAN": 4.86, "LAK": 4.46, "HSE06": 5.14}, {"member": "cell 1, site 97, O 102 (In2Zn2)", "note": "Its form is shallow in r²SCAN, and may ionise in a larger cell. Its form lies over another that a wider search found at its site. Its form is of a sort that in HSE06 is almost never as stable as charge +1, except in Ga-rich films with no In. Its form relaxes to another structure in HSE06.", "r²SCAN": 2.73, "LAK": 2.56, "HSE06": 2.87}, {"member": "cell 2, site 93, O 127 (In2Zn2)", "note": "Its form is shallow in r²SCAN, and may ionise in a larger cell. Its form is of a sort that in HSE06 is almost never as stable as charge +1, except in Ga-rich films with no In.", "r²SCAN": 2.53, "LAK": 2.4, "HSE06": 2.76}, {"member": "cell 3, site 139, O 109 (InZn3)", "note": "Its form is shallow in r²SCAN, and may ionise in a larger cell. Its form lies over another that a wider search found at its site. Its form is of a sort that in HSE06 is almost never as stable as charge +1, except in Ga-rich films with no In.", "r²SCAN": 3.38, "LAK": 3.12, "HSE06": 3.43}, {"member": "cell 3, site 90, O 113 (InZn4)", "note": "Its form is shallow in r²SCAN, and may ionise in a larger cell. Its form is of a sort that in HSE06 is almost never as stable as charge +1, except in Ga-rich films with no In.", "r²SCAN": 2.52, "LAK": 2.52, "HSE06": 2.49}, {"member": "cell 4, site 109, O 147 (In2Zn2)", "note": "Its form is shallow in r²SCAN, and may ionise in a larger cell. Its form is of a sort that in HSE06 is almost never as stable as charge +1, except in Ga-rich films with no In.", "r²SCAN": 3.0, "LAK": 2.83, "HSE06": 3.23}, {"member": "cell 5, site 105, O 79 (In2Zn2)", "note": "Its form is shallow in r²SCAN, and may ionise in a larger cell. Its form is of a sort that in HSE06 is almost never as stable as charge +1, except in Ga-rich films with no In.", "r²SCAN": 2.5, "LAK": 2.39, "HSE06": 2.68}, {"member": "cell 5, site 127, O 149 (InZn3)", "note": "Its form is shallow in r²SCAN, and may ionise in a larger cell. Its form is of a sort that in HSE06 is almost never as stable as charge +1, except in Ga-rich films with no In.", "r²SCAN": 3.31, "LAK": 3.07, "HSE06": 3.49}, {"member": "cell 6, site 132, O 109 (InZn3)", "note": "Its form is shallow in r²SCAN, and may ionise in a larger cell. Its form lies over another that a wider search found at its site. Its form is of a sort that in HSE06 is almost never as stable as charge +1, except in Ga-rich films with no In.", "r²SCAN": 2.87, "LAK": 2.76, "HSE06": 2.94}, {"member": "cell 6, site 132, from a later search, O 149 (InZn3)", "note": "Its form is shallow in r²SCAN, and may ionise in a larger cell. Its form is of a sort that in HSE06 is almost never as stable as charge +1, except in Ga-rich films with no In.", "r²SCAN": 1.89, "LAK": 1.77, "HSE06": 2.0}, {"member": "cell 6, site 148, O 98 (In2Zn2)", "note": "Its form is of a sort that in HSE06 is almost never as stable as charge +1, except in Ga-rich films with no In.", "r²SCAN": 2.76, "LAK": 2.68, "HSE06": 2.79}, {"member": "cell 6, site 82, O 157 (In3Zn)", "note": "Its form is shallow in r²SCAN, and may ionise in a larger cell. Its form is of a sort that in HSE06 is almost never as stable as charge +1, except in Ga-rich films with no In.", "r²SCAN": 2.68, "LAK": 2.62, "HSE06": 2.85}, {"member": "cell 7, site 131, O 86 (In2Zn)", "note": "Its form is shallow in r²SCAN, and may ionise in a larger cell. Its form lies over another that a wider search found at its site. Its form is of a sort that in HSE06 is almost never as stable as charge +1, except in Ga-rich films with no In.", "r²SCAN": 4.74, "LAK": 4.41, "HSE06": 4.97}, {"member": "cell 7, site 131, from a later search, O 145 (In2Zn2)", "note": "Its form is shallow in r²SCAN, and may ionise in a larger cell. Its form lies over another that a wider search found at its site. Its form is of a sort that in HSE06 is almost never as stable as charge +1, except in Ga-rich films with no In.", "r²SCAN": 3.56, "LAK": 3.34, "HSE06": 3.75}, {"member": "cell 7, site 147, O 127 (In2Zn2)", "note": "Its form is shallow in r²SCAN, and may ionise in a larger cell. Its form lies over another that a wider search found at its site. Its form is of a sort that in HSE06 is almost never as stable as charge +1, except in Ga-rich films with no In.", "r²SCAN": 2.56, "LAK": 2.41, "HSE06": 2.63}, {"member": "cell 7, site 151, O 74 (In3Zn)", "note": "Its form is shallow in r²SCAN, and may ionise in a larger cell. Its form lies over another that a wider search found at its site. Its form is of a sort that in HSE06 is almost never as stable as charge +1, except in Ga-rich films with no In.", "r²SCAN": 2.87, "LAK": 2.8, "HSE06": 3.09}, {"member": "cell 7, site 151, from a later search, O 105 (In3Zn)", "note": "Its form is shallow in r²SCAN, and may ionise in a larger cell. Its form is of a sort that in HSE06 is almost never as stable as charge +1, except in Ga-rich films with no In.", "r²SCAN": 2.26, "LAK": 2.11, "HSE06": 2.51}], "agreement": {"margin": 0.02, "all methods": {"on_each_member's_sign": {"agree": 18, "disagree": 0}, "on_each_pair's_order": {"agree": 139, "disagree": 10, "too_close_to_tell": 4}}, "LAK against r²SCAN": {"on_each_member's_sign": {"agree": 18, "disagree": 0}, "on_each_pair's_order": {"agree": 144, "disagree": 3, "too_close_to_tell": 6}, "mean_difference": -0.164, "mean_absolute_difference_as_percent_of_the_mean_size": 5.4, "mean_absolute_difference_in_changes_between_members_as_percent_of_their_mean_size": 13.5}, "HSE06 against r²SCAN": {"on_each_member's_sign": {"agree": 18, "disagree": 0}, "on_each_pair's_order": {"agree": 141, "disagree": 6, "too_close_to_tell": 6}, "mean_difference": 0.153, "mean_absolute_difference_as_percent_of_the_mean_size": 5.2, "mean_absolute_difference_in_changes_between_members_as_percent_of_their_mean_size": 12.1}}}, {"quantity": "the size of ¹⁷O's C_Q at the most changed O within 4 Å at charge +1, in MHz", "methods_and_checks": ["Plane-wave PAW DFT in VASP 6.6.1, with the potentials In_d, Ga_d_GW, Zn, O and H, at 450 eV, in a periodic amorphous cell of about 72 metal atoms, made self-consistent at the one k-point (¼, ¼, ¼). Each run begins with a rough one in PBEsol, which in a charged cell gives a BRMIX warning, as it starts from neutral atoms. Every run is a single point at a structure that r²SCAN relaxed in our DFT code, in a cell that a learned potential had quenched. A defect's structure is a minimum from a search about one site. It needn't be the lowest there, nor its charge the stable one. The cell has one defect for about 100 O, and a uniform background cancels any charge. Its O are matched to the perfect film's by the least movement, which also names any vacant site, and a distance from the defect is from the nearest of that site and its H. r²SCAN and LAK are meta-GGAs, and HSE06 is a screened hybrid. A quadrupole coupling, as NMR sees it, is C_Q = eQV_zz/h, where V_zz is the largest principal value in size of the electric field gradient at the nucleus, with the atoms at rest and no spin. η is that tensor's asymmetry, from 0 to 1, and near 1 the sign of C_Q means little. Q is 2.85783 for ²H, −25.58 for ¹⁷O, 772 for ¹¹⁵In, 107 for ⁷¹Ga and 122 for ⁶⁷Zn, in mb (Pyykkö, Mol. Phys. 116, 1328, 2018), the last good to 8%. The cores are frozen, so their polarisation is left out. The atoms described are any H, any hydroxyl's O, the nearest metal to any H on metal and, where electrons are trapped, the nearby metal or pair of metals whose spheres gain most s electrons in r²SCAN. Beside an H, those must also match the metals that hold the electrons in our DFT code. If that leaves no O or no metal, the most changed one is added, which is that within 4 Å whose 1s level the defect moves most, up or down. In, Ga and Zn count as bonded to O within 2.65, 2.35 and 2.5 Å, and to H within 2.45, 2.2 and 2.25, and H to O within 1.3. Against PySCF's r²SCAN with all electrons in 11 small molecules, the gradients at In, Ga and Zn were on average 10 to 12% too small with the usual potentials, and 2 to 4% with semicore ones, which free the next s and p shells. With either they were about 4% too small at O, and 3% too large at H. In four cells of amorphous InGaZnO₄, semicore potentials raised In's by 10%, Ga's by 9% and Zn's by 4%. No value here is corrected for that. In five defects' cells with the usual potentials, a cutoff of 600 eV or four k-points moved an element's in r²SCAN by under 1% on average. No larger cell was tried, and no second code has repeated a film. Against seven measured couplings of Zn, Ga and O in crystalline oxides and hydroxides, r²SCAN's median miss was 20%, which misses our bar of 15%, LAK's 20% and HSE06's 18%. r²SCAN's were 20 to 26% too small at three Ga, 43% at the one Zn, and up to 17% too large at three O. With semicore potentials, which we tried afterwards, its median miss was 18%. We found none at In or H, or in a film."], "members": [{"member": "cell 1, site 74, O 91 (In2Zn2)", "r²SCAN": 3.76, "LAK": 3.57, "HSE06": 3.95}, {"member": "cell 1, site 87, O 149 (In3Zn)", "r²SCAN": 4.65, "LAK": 4.37, "HSE06": 4.89}, {"member": "cell 1, site 97, O 78 (In3)", "r²SCAN": 5.33, "LAK": 4.88, "HSE06": 5.63}, {"member": "cell 2, site 135, O 74 (In3)", "r²SCAN": 3.52, "LAK": 3.23, "HSE06": 3.8}, {"member": "cell 2, site 75, O 77 (In2Zn2)", "r²SCAN": 2.37, "LAK": 2.28, "HSE06": 2.47}, {"member": "cell 2, site 93, O 121 (InZn3)", "r²SCAN": 2.81, "LAK": 2.69, "HSE06": 2.9}, {"member": "cell 3, site 123, O 82 (In2Zn2)", "r²SCAN": 3.74, "LAK": 3.59, "HSE06": 3.9}, {"member": "cell 3, site 139, O 111 (In3Zn)", "r²SCAN": 2.65, "LAK": 2.47, "HSE06": 2.83}, {"member": "cell 3, site 90, O 113 (InZn2)", "r²SCAN": 3.77, "LAK": 3.52, "HSE06": 3.92}, {"member": "cell 4, site 109, O 88 (In3Zn)", "note": "Its form leaves a lasting rearrangement of the film.", "r²SCAN": 2.39, "LAK": 2.27, "HSE06": 2.52}, {"note": "Its form lies over another that a wider search found at its site."}, {"note": "Its form leaves a lasting rearrangement of the film."}, {"member": "cell 5, site 105, O 92 (In3Zn)", "note": "Its form relaxes to another structure in HSE06.", "r²SCAN": 3.07, "LAK": 3.0, "HSE06": 3.09}, {"member": "cell 5, site 127, O 151 (InZn2)", "r²SCAN": 3.39, "LAK": 3.17, "HSE06": 3.6}, {"member": "cell 5, site 97, O 130 (In3Zn)", "r²SCAN": 1.55, "LAK": 1.51, "HSE06": 1.55}, {"member": "cell 6, site 132, O 134 (InZn3)", "note": "Its form leaves a lasting rearrangement of the film.", "r²SCAN": 1.67, "LAK": 1.58}, {"member": "cell 6, site 148, O 105 (In2Zn2)", "r²SCAN": 2.4, "LAK": 2.27, "HSE06": 2.49}, {"member": "cell 6, site 82, O 122 (In2Zn2)", "note": "Its form leaves a lasting rearrangement of the film.", "r²SCAN": 3.1, "LAK": 2.97, "HSE06": 3.22}, {"member": "cell 7, site 131, O 109 (In3Zn)", "r²SCAN": 1.77, "LAK": 1.62, "HSE06": 1.94}, {"member": "cell 7, site 147, O 127 (In2Zn2)", "r²SCAN": 2.28, "LAK": 2.18, "HSE06": 2.32}, {"member": "cell 7, site 151, O 84 (InZn3)", "note": "Its form leaves a lasting rearrangement of the film.", "r²SCAN": 3.44, "LAK": 3.27, "HSE06": 3.64}]}, {"quantity": "the size of ⁶⁷Zn's C_Q at the nearest metal to an H on metal at charge −1 (with two electrons trapped on metals), in MHz", "methods_and_checks": ["Plane-wave PAW DFT in VASP 6.6.1, with the potentials In_d, Ga_d_GW, Zn, O and H, at 450 eV, in a periodic amorphous cell of about 72 metal atoms, made self-consistent at the one k-point (¼, ¼, ¼). Each run begins with a rough one in PBEsol, which in a charged cell gives a BRMIX warning, as it starts from neutral atoms. Every run is a single point at a structure that r²SCAN relaxed in our DFT code, in a cell that a learned potential had quenched. A defect's structure is a minimum from a search about one site. It needn't be the lowest there, nor its charge the stable one. The cell has one defect for about 100 O, and a uniform background cancels any charge. Its O are matched to the perfect film's by the least movement, which also names any vacant site, and a distance from the defect is from the nearest of that site and its H. r²SCAN and LAK are meta-GGAs, and HSE06 is a screened hybrid. A quadrupole coupling, as NMR sees it, is C_Q = eQV_zz/h, where V_zz is the largest principal value in size of the electric field gradient at the nucleus, with the atoms at rest and no spin. η is that tensor's asymmetry, from 0 to 1, and near 1 the sign of C_Q means little. Q is 2.85783 for ²H, −25.58 for ¹⁷O, 772 for ¹¹⁵In, 107 for ⁷¹Ga and 122 for ⁶⁷Zn, in mb (Pyykkö, Mol. Phys. 116, 1328, 2018), the last good to 8%. The cores are frozen, so their polarisation is left out. The atoms described are any H, any hydroxyl's O, the nearest metal to any H on metal and, where electrons are trapped, the nearby metal or pair of metals whose spheres gain most s electrons in r²SCAN. Beside an H, those must also match the metals that hold the electrons in our DFT code. If that leaves no O or no metal, the most changed one is added, which is that within 4 Å whose 1s level the defect moves most, up or down. In, Ga and Zn count as bonded to O within 2.65, 2.35 and 2.5 Å, and to H within 2.45, 2.2 and 2.25, and H to O within 1.3. Against PySCF's r²SCAN with all electrons in 11 small molecules, the gradients at In, Ga and Zn were on average 10 to 12% too small with the usual potentials, and 2 to 4% with semicore ones, which free the next s and p shells. With either they were about 4% too small at O, and 3% too large at H. In four cells of amorphous InGaZnO₄, semicore potentials raised In's by 10%, Ga's by 9% and Zn's by 4%. No value here is corrected for that. In five defects' cells with the usual potentials, a cutoff of 600 eV or four k-points moved an element's in r²SCAN by under 1% on average. No larger cell was tried, and no second code has repeated a film. Against seven measured couplings of Zn, Ga and O in crystalline oxides and hydroxides, r²SCAN's median miss was 20%, which misses our bar of 15%, LAK's 20% and HSE06's 18%. r²SCAN's were 20 to 26% too small at three Ga, 43% at the one Zn, and up to 17% too large at three O. With semicore potentials, which we tried afterwards, its median miss was 18%. We found none at In or H, or in a film."], "members": [{"member": "cell 1, site 87, Zn 63 (3 O and 1 H)", "note": "Its form is shallow in r²SCAN, and may ionise in a larger cell. Its form lies over another that a wider search found at its site. Its form is of a sort that in HSE06 is almost never as stable as charge +1, except in Ga-rich films with no In.", "r²SCAN": 11.7, "LAK": 12.1, "HSE06": 12.0}, {"member": "cell 1, site 97, Zn 57 (3 O and 1 H)", "note": "Its form is shallow in r²SCAN, and may ionise in a larger cell. Its form lies over another that a wider search found at its site. Its form is of a sort that in HSE06 is almost never as stable as charge +1, except in Ga-rich films with no In. Its form relaxes to another structure in HSE06.", "r²SCAN": 33.4, "LAK": 34.0, "HSE06": 34.0}, {"member": "cell 2, site 93, Zn 52 (3 O and 1 H)", "note": "Its form is shallow in r²SCAN, and may ionise in a larger cell. Its form is of a sort that in HSE06 is almost never as stable as charge +1, except in Ga-rich films with no In.", "r²SCAN": 17.3, "LAK": 17.5, "HSE06": 17.8}, {"member": "cell 3, site 139, Zn 37 (4 O and 1 H)", "note": "Its form is shallow in r²SCAN, and may ionise in a larger cell. Its form lies over another that a wider search found at its site. Its form is of a sort that in HSE06 is almost never as stable as charge +1, except in Ga-rich films with no In.", "r²SCAN": 11.1, "LAK": 11.5, "HSE06": 11.5}, {"member": "cell 3, site 90, Zn 46 (3 O and 1 H)", "note": "Its form is shallow in r²SCAN, and may ionise in a larger cell. Its form is of a sort that in HSE06 is almost never as stable as charge +1, except in Ga-rich films with no In.", "r²SCAN": 22.9, "LAK": 23.3, "HSE06": 23.4}, {"member": "cell 5, site 105, Zn 54 (3 O and 1 H)", "note": "Its form is shallow in r²SCAN, and may ionise in a larger cell. Its form is of a sort that in HSE06 is almost never as stable as charge +1, except in Ga-rich films with no In.", "r²SCAN": 15.0, "LAK": 15.4, "HSE06": 15.3}, {"member": "cell 5, site 127, Zn 51 (3 O and 1 H)", "note": "Its form is shallow in r²SCAN, and may ionise in a larger cell. Its form is of a sort that in HSE06 is almost never as stable as charge +1, except in Ga-rich films with no In.", "r²SCAN": 23.7, "LAK": 23.7, "HSE06": 25.1}, {"member": "cell 6, site 132, from a later search, Zn 46 (4 O and 1 H)", "note": "Its form is shallow in r²SCAN, and may ionise in a larger cell. Its form is of a sort that in HSE06 is almost never as stable as charge +1, except in Ga-rich films with no In.", "r²SCAN": 8.2, "LAK": 8.4, "HSE06": 8.6}, {"member": "cell 6, site 148, Zn 43 (3 O and 1 H)", "note": "Its form is of a sort that in HSE06 is almost never as stable as charge +1, except in Ga-rich films with no In.", "r²SCAN": 20.2, "LAK": 20.7, "HSE06": 20.5}, {"member": "cell 7, site 147, Zn 52 (3 O and 1 H)", "note": "Its form is shallow in r²SCAN, and may ionise in a larger cell. Its form lies over another that a wider search found at its site. Its form is of a sort that in HSE06 is almost never as stable as charge +1, except in Ga-rich films with no In.", "r²SCAN": 15.1, "LAK": 15.5, "HSE06": 15.9}, {"member": "cell 7, site 151, Zn 59 (3 O and 1 H)", "note": "Its form is shallow in r²SCAN, and may ionise in a larger cell. Its form lies over another that a wider search found at its site. Its form is of a sort that in HSE06 is almost never as stable as charge +1, except in Ga-rich films with no In.", "r²SCAN": 36.6, "LAK": 37.2, "HSE06": 37.3}, {"member": "cell 7, site 151, from a later search, Zn 59 (2 O and 1 H)", "note": "Its form is shallow in r²SCAN, and may ionise in a larger cell. Its form is of a sort that in HSE06 is almost never as stable as charge +1, except in Ga-rich films with no In.", "r²SCAN": 54.7, "LAK": 55.6, "HSE06": 55.3}], "agreement": {"margin": 0.2, "all methods": {"on_each_member's_sign": {"agree": 12, "disagree": 0}, "on_each_pair's_order": {"agree": 65, "disagree": 0, "too_close_to_tell": 1}}, "LAK against r²SCAN": {"on_each_member's_sign": {"agree": 12, "disagree": 0}, "on_each_pair's_order": {"agree": 65, "disagree": 0, "too_close_to_tell": 1}, "mean_difference": 0.417, "mean_absolute_difference_as_percent_of_the_mean_size": 1.9, "mean_absolute_difference_in_changes_between_members_as_percent_of_their_mean_size": 1.7}, "HSE06 against r²SCAN": {"on_each_member's_sign": {"agree": 12, "disagree": 0}, "on_each_pair's_order": {"agree": 65, "disagree": 0, "too_close_to_tell": 1}, "mean_difference": 0.567, "mean_absolute_difference_as_percent_of_the_mean_size": 2.5, "mean_absolute_difference_in_changes_between_members_as_percent_of_their_mean_size": 2.2}}}, {"quantity": "the size of ⁶⁷Zn's C_Q at the nearest metal to an H on metal at charge +1, in MHz", "methods_and_checks": ["Plane-wave PAW DFT in VASP 6.6.1, with the potentials In_d, Ga_d_GW, Zn, O and H, at 450 eV, in a periodic amorphous cell of about 72 metal atoms, made self-consistent at the one k-point (¼, ¼, ¼). Each run begins with a rough one in PBEsol, which in a charged cell gives a BRMIX warning, as it starts from neutral atoms. Every run is a single point at a structure that r²SCAN relaxed in our DFT code, in a cell that a learned potential had quenched. A defect's structure is a minimum from a search about one site. It needn't be the lowest there, nor its charge the stable one. The cell has one defect for about 100 O, and a uniform background cancels any charge. Its O are matched to the perfect film's by the least movement, which also names any vacant site, and a distance from the defect is from the nearest of that site and its H. r²SCAN and LAK are meta-GGAs, and HSE06 is a screened hybrid. A quadrupole coupling, as NMR sees it, is C_Q = eQV_zz/h, where V_zz is the largest principal value in size of the electric field gradient at the nucleus, with the atoms at rest and no spin. η is that tensor's asymmetry, from 0 to 1, and near 1 the sign of C_Q means little. Q is 2.85783 for ²H, −25.58 for ¹⁷O, 772 for ¹¹⁵In, 107 for ⁷¹Ga and 122 for ⁶⁷Zn, in mb (Pyykkö, Mol. Phys. 116, 1328, 2018), the last good to 8%. The cores are frozen, so their polarisation is left out. The atoms described are any H, any hydroxyl's O, the nearest metal to any H on metal and, where electrons are trapped, the nearby metal or pair of metals whose spheres gain most s electrons in r²SCAN. Beside an H, those must also match the metals that hold the electrons in our DFT code. If that leaves no O or no metal, the most changed one is added, which is that within 4 Å whose 1s level the defect moves most, up or down. In, Ga and Zn count as bonded to O within 2.65, 2.35 and 2.5 Å, and to H within 2.45, 2.2 and 2.25, and H to O within 1.3. Against PySCF's r²SCAN with all electrons in 11 small molecules, the gradients at In, Ga and Zn were on average 10 to 12% too small with the usual potentials, and 2 to 4% with semicore ones, which free the next s and p shells. With either they were about 4% too small at O, and 3% too large at H. In four cells of amorphous InGaZnO₄, semicore potentials raised In's by 10%, Ga's by 9% and Zn's by 4%. No value here is corrected for that. In five defects' cells with the usual potentials, a cutoff of 600 eV or four k-points moved an element's in r²SCAN by under 1% on average. No larger cell was tried, and no second code has repeated a film. Against seven measured couplings of Zn, Ga and O in crystalline oxides and hydroxides, r²SCAN's median miss was 20%, which misses our bar of 15%, LAK's 20% and HSE06's 18%. r²SCAN's were 20 to 26% too small at three Ga, 43% at the one Zn, and up to 17% too large at three O. With semicore potentials, which we tried afterwards, its median miss was 18%. We found none at In or H, or in a film."], "members": [{"member": "cell 2, site 75, Zn 64 (3 O and 1 H)", "r²SCAN": 16.1, "LAK": 16.5, "HSE06": 16.8}, {"member": "cell 2, site 93, Zn 52 (4 O and 1 H)", "r²SCAN": 31.6, "LAK": 31.9, "HSE06": 32.5}, {"member": "cell 3, site 123, Zn 62 (3 O and 1 H)", "r²SCAN": 24.8, "LAK": 25.1, "HSE06": 25.3}, {"member": "cell 3, site 139, Zn 37 (3 O and 1 H)", "r²SCAN": 19.3, "LAK": 19.5, "HSE06": 19.8}, {"member": "cell 3, site 90, Zn 64 (3 O and 1 H)", "r²SCAN": 10.7, "LAK": 10.6, "HSE06": 10.7}, {"note": "Its form leaves a lasting rearrangement of the film."}, {"member": "cell 5, site 105, Zn 69 (3 O and 1 H)", "note": "Its form relaxes to another structure in HSE06.", "r²SCAN": 20.9, "LAK": 21.0, "HSE06": 21.8}, {"member": "cell 5, site 127, Zn 51 (3 O and 1 H)", "r²SCAN": 16.9, "LAK": 17.1, "HSE06": 18.2}, {"member": "cell 5, site 97, Zn 47 (3 O and 1 H)", "r²SCAN": 11.4, "LAK": 11.9, "HSE06": 12.1}, {"member": "cell 6, site 132, Zn 63 (3 O and 1 H)", "note": "Its form leaves a lasting rearrangement of the film.", "r²SCAN": 13.4, "LAK": 13.6, "HSE06": 13.8}, {"member": "cell 6, site 148, Zn 40 (3 O and 1 H)", "r²SCAN": 26.3, "LAK": 26.5, "HSE06": 27.5}, {"member": "cell 7, site 131, Zn 40 (3 O and 1 H)", "r²SCAN": 12.2, "LAK": 12.3, "HSE06": 12.3}, {"member": "cell 7, site 147, Zn 37 (3 O and 1 H)", "r²SCAN": 16.6, "LAK": 17.1, "HSE06": 17.3}, {"member": "cell 7, site 151, Zn 47 (3 O and 1 H)", "note": "Its form leaves a lasting rearrangement of the film.", "r²SCAN": 31.1, "LAK": 31.2, "HSE06": 32.6}]}, {"quantity": "the size of ⁶⁷Zn's C_Q at a metal with a share of the trapped electrons at charge −1 (with two electrons trapped on metals), in MHz", "methods_and_checks": ["Plane-wave PAW DFT in VASP 6.6.1, with the potentials In_d, Ga_d_GW, Zn, O and H, at 450 eV, in a periodic amorphous cell of about 72 metal atoms, made self-consistent at the one k-point (¼, ¼, ¼). Each run begins with a rough one in PBEsol, which in a charged cell gives a BRMIX warning, as it starts from neutral atoms. Every run is a single point at a structure that r²SCAN relaxed in our DFT code, in a cell that a learned potential had quenched. A defect's structure is a minimum from a search about one site. It needn't be the lowest there, nor its charge the stable one. The cell has one defect for about 100 O, and a uniform background cancels any charge. Its O are matched to the perfect film's by the least movement, which also names any vacant site, and a distance from the defect is from the nearest of that site and its H. r²SCAN and LAK are meta-GGAs, and HSE06 is a screened hybrid. A quadrupole coupling, as NMR sees it, is C_Q = eQV_zz/h, where V_zz is the largest principal value in size of the electric field gradient at the nucleus, with the atoms at rest and no spin. η is that tensor's asymmetry, from 0 to 1, and near 1 the sign of C_Q means little. Q is 2.85783 for ²H, −25.58 for ¹⁷O, 772 for ¹¹⁵In, 107 for ⁷¹Ga and 122 for ⁶⁷Zn, in mb (Pyykkö, Mol. Phys. 116, 1328, 2018), the last good to 8%. The cores are frozen, so their polarisation is left out. The atoms described are any H, any hydroxyl's O, the nearest metal to any H on metal and, where electrons are trapped, the nearby metal or pair of metals whose spheres gain most s electrons in r²SCAN. Beside an H, those must also match the metals that hold the electrons in our DFT code. If that leaves no O or no metal, the most changed one is added, which is that within 4 Å whose 1s level the defect moves most, up or down. In, Ga and Zn count as bonded to O within 2.65, 2.35 and 2.5 Å, and to H within 2.45, 2.2 and 2.25, and H to O within 1.3. Against PySCF's r²SCAN with all electrons in 11 small molecules, the gradients at In, Ga and Zn were on average 10 to 12% too small with the usual potentials, and 2 to 4% with semicore ones, which free the next s and p shells. With either they were about 4% too small at O, and 3% too large at H. In four cells of amorphous InGaZnO₄, semicore potentials raised In's by 10%, Ga's by 9% and Zn's by 4%. No value here is corrected for that. In five defects' cells with the usual potentials, a cutoff of 600 eV or four k-points moved an element's in r²SCAN by under 1% on average. No larger cell was tried, and no second code has repeated a film. Against seven measured couplings of Zn, Ga and O in crystalline oxides and hydroxides, r²SCAN's median miss was 20%, which misses our bar of 15%, LAK's 20% and HSE06's 18%. r²SCAN's were 20 to 26% too small at three Ga, 43% at the one Zn, and up to 17% too large at three O. With semicore potentials, which we tried afterwards, its median miss was 18%. We found none at In or H, or in a film."], "members": [{"member": "cell 3, site 90, Zn 66 (3 O)", "note": "Its form is shallow in r²SCAN, and may ionise in a larger cell. Its form is of a sort that in HSE06 is almost never as stable as charge +1, except in Ga-rich films with no In.", "r²SCAN": 14.8, "LAK": 14.3, "HSE06": 14.5}, {"member": "cell 5, site 127, Zn 55 (2 O and 1 H)", "note": "Its form is shallow in r²SCAN, and may ionise in a larger cell. Its form is of a sort that in HSE06 is almost never as stable as charge +1, except in Ga-rich films with no In.", "r²SCAN": 14.4, "LAK": 15.2, "HSE06": 15.4}, {"member": "cell 6, site 132, Zn 38 (3 O)", "note": "Its form is shallow in r²SCAN, and may ionise in a larger cell. Its form lies over another that a wider search found at its site. Its form is of a sort that in HSE06 is almost never as stable as charge +1, except in Ga-rich films with no In.", "r²SCAN": 20.0, "LAK": 20.6, "HSE06": 20.5}, {"member": "cell 6, site 132, Zn 55 (2 O)", "note": "Its form is shallow in r²SCAN, and may ionise in a larger cell. Its form lies over another that a wider search found at its site. Its form is of a sort that in HSE06 is almost never as stable as charge +1, except in Ga-rich films with no In.", "r²SCAN": 42.0, "LAK": 43.0, "HSE06": 43.2}, {"member": "cell 6, site 148, Zn 40 (3 O)", "note": "Its form is of a sort that in HSE06 is almost never as stable as charge +1, except in Ga-rich films with no In.", "r²SCAN": 20.6, "LAK": 21.5, "HSE06": 21.4}, {"member": "cell 7, site 131, from a later search, Zn 40 (2 O and 1 H)", "note": "Its form is shallow in r²SCAN, and may ionise in a larger cell. Its form lies over another that a wider search found at its site. Its form is of a sort that in HSE06 is almost never as stable as charge +1, except in Ga-rich films with no In.", "r²SCAN": 8.6, "LAK": 9.4, "HSE06": 9.5}, {"member": "cell 7, site 151, from a later search, Zn 47 (3 O)", "note": "Its form is shallow in r²SCAN, and may ionise in a larger cell. Its form is of a sort that in HSE06 is almost never as stable as charge +1, except in Ga-rich films with no In.", "r²SCAN": 22.5, "LAK": 22.9, "HSE06": 23.6}], "agreement": {"margin": 0.2, "all methods": {"on_each_member's_sign": {"agree": 7, "disagree": 0}, "on_each_pair's_order": {"agree": 20, "disagree": 1}}, "LAK against r²SCAN": {"on_each_member's_sign": {"agree": 7, "disagree": 0}, "on_each_pair's_order": {"agree": 20, "disagree": 1}, "mean_difference": 0.571, "mean_absolute_difference_as_percent_of_the_mean_size": 3.5, "mean_absolute_difference_in_changes_between_members_as_percent_of_their_mean_size": 4.7}, "HSE06 against r²SCAN": {"on_each_member's_sign": {"agree": 7, "disagree": 0}, "on_each_pair's_order": {"agree": 20, "disagree": 1}, "mean_difference": 0.743, "mean_absolute_difference_as_percent_of_the_mean_size": 4.1, "mean_absolute_difference_in_changes_between_members_as_percent_of_their_mean_size": 4.8}}}]}